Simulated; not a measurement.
{"formula": "Y3Mg2", "space_group": "R-3c", "property": "relaxed structure and formation energy", "method": {"name": "r²SCAN", "program": "dft", "known_error": "On alloys and other crystals with few anions or none in our tests, it missed measured formation enthalpies by 0.05 eV per atom and volumes by 1.5% on average. Its competing phases and elements may have used any of our builds. Put on one zero, their energies agreed within 0.13 meV per atom in nine of ten, but about one magnetic run in fifty ended in another state."}, "notes": ["A learned potential took the relaxation's first steps, and DFT finished it. No distortion of lower symmetry was looked for, except any that an order of spins or orbitals brings, so the crystal may be unstable against one.", "The hull is built from a list of measured and predicted phases of these elements, in the same method. Most of those were relaxed by a learned potential and then loosely by DFT, which in a few left the potential's cell as it was.", "In our tests the cohesive energies of 22 transition metals missed by 0.4 eV per atom on average, and a compound carries its elements' errors in proportion.", "The states at the Fermi level are averaged over about 0.1 eV.", "The formation energy is relative to hcp Y (ferromagnetic in r²SCAN, unlike the real metal; the moments lower that metal by about 40 meV per Y atom) and hcp Mg."], "caution": "Some of these results are doubtful; see the notes after them.", "values": {"formation_energy_eV_per_atom": 0.007, "energy_above_hull_meV_per_atom": 97, "cohesive_energy_eV_per_atom": 3.15, "band_gap_eV": 0.0, "states_at_fermi_level_per_eV_per_atom": 1.0, "unenhanced_sommerfeld_coefficient_mJ_per_K2_per_mol_of_atoms": 2.35, "density_g_per_cm3": 3.58, "volume_Å3_per_atom": 29.27, "magnetic_order": "ferromagnetic", "kind_of_order_is_decided_in_this_method": true, "net_moment_μB_per_formula_unit": 1.2, "dimensions_of_bonding": 3, "is_polar": false, "nearest_neighbours_Å": {"Mg–Mg": 2.82, "Y–Mg": 3.22}, "neighbours": {"Y": "4 Mg (2 at 3.22 and 2 at 3.40 Å) and 8 Y (2 at 3.62, 4 at 3.70 and 2 at 3.78 Å)", "Mg": "2 Mg at 2.82 and 2.85 Å (180° apart) and 6 Y (3 at 3.22 and 3 at 3.40 Å)"}, "lowest_mixture_of_other_formulas": [{"formula": "YMg", "space_group": "Pm-3m", "share_of_atoms": 0.8, "formation_energy_eV_per_atom": -0.112, "structure_is_from": "the Materials Project"}, {"formula": "Y", "share_of_atoms": 0.2}], "energy_above_that_mixture_meV_per_atom": 97}, "structure": {"cell": {"a": 9.461, "c": 11.329}, "sites": [["Y", "18e", 0.3267, 0, 0.25], ["Mg", "12c", 0, 0, 0.1244]], "relaxed_in": "r²SCAN", "before_relaxation": {"source": "a calculated one from the Open Quantum Materials Database", "space_group": "R-3c", "cell": {"a": 9.4, "c": 11.246}, "sites": [["Y", "18e", 0.3259, 0, 0.25], ["Mg", "12c", 0, 0, 0.1244]]}}, "notes_on_the_results": {"notes": ["Another structure of this formula, one from Alexandria in space group P4/mmm, lies 89 meV per atom below the crystal. That structure has a formation energy of −0.082 eV per atom and 29.1 Å³ per atom, and is listed with 10 atoms in its primitive cell. On its own mesh of k-points, that structure's gap is zero in r²SCAN.", "DFT often gives a metal weak moments that the real one lacks, so this one's may not be real."]}, "run_times": {"relaxation_and_ground_state": ["The learned potential PET-MAD, first guess at the structure, which DFT may not use (10 atoms): 10 s on 4 vCPUs (AMD EPYC).", "r²SCAN single point, 5 runs (10 atoms): from 13 s (112 k-points, light settings) to 27 s (112 k-points, spin-polarised, light settings) on 4 vCPUs (Intel Xeon), summing to 94 s.", "r²SCAN single point, 6 runs: from 9 s (10 atoms, 500 k-points) to 66 s (10 atoms, 112 k-points, spin-polarised, light settings) on 16 vCPUs (Intel Xeon), summing to 2.7 min.", "r²SCAN relaxation (10 atoms, 128 k-points, spin-polarised, 5 steps): 11 s on 16 vCPUs (Intel Xeon).", "r²SCAN single point with band energies (10 atoms, 500 k-points, bands at 100 k-points, spin-polarised): 66 s on 16 vCPUs (Intel Xeon).", "Together these used 71 vCPU-minutes."]}}